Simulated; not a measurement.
{"formula": "Co5Ni3", "space_group": "I-4m2", "property": "orbital make-up of the electronic states", "method": {"name": "r²SCAN, with Löwdin's projections of the states", "program": "our DFT code", "known_error": "In our tests on 61 crystals, our DFT code and VASP agreed within 0.05 eV on a centre and 1 point on a share nine times in ten, but another choice of orbitals often changes a share by 10 to 60% of itself, and typically moves a centre by 0.1 eV, or by 0.3 for an early metal's d and 0.7 for a metal's p."}, "notes": ["Our DFT code projects the states on free atoms' orbitals, made orthogonal by Löwdin's method, and our own script averages over energy, so counts and shares are approximate.", "A shell's centre is the mean energy of the middle 80% of its filled states, over all its element's atoms, and its marks are the means around their 10% and 90% points. Its count includes its share of the bonds, so a formally empty shell has one too.", "Energies are from the Fermi level, and states are counted down to −12 eV. A shell may have gaps between its marks, so its centre is a mean and needn't be a level. Weight in a distant band can pull a mark far out, and the centre too.", "Densities of states are of both spins, and are converged to about 5%, except beside narrow peaks and in dips. Those at the Fermi level are averaged over about 0.1 eV, so beside a steep edge they take in its tail.", "The rest of the states lies in shells that aren't named, such as most elements' outer s, or in no orbital, as between the atoms. Most metals' empty p shells aren't projected on, so their neighbours' counts and shares take in part of that weight.", "The remaining notes are on the crystal's structure and ground state.", "r²SCAN puts the magnetic metals Cr, Fe and Co too low in energy beside many of their compounds, so one that has been made can seem unstable, most of all where that element is among its competing phases.", "r²SCAN can give a metal moments that are too large, or that the real one lacks, and can choose the wrong order."], "structure": {"cell": {"a": 3.531, "c": 13.666}, "sites": [["Co", "2a", 0, 0, 0], ["Co", "4e", 0, 0, 0.2506], ["Co", "4f", 0, 0.5, 0.1247], ["Ni", "2b", 0, 0, 0.5], ["Ni", "4f", 0, 0.5, 0.6232]], "relaxed_in": "r²SCAN", "starting_structure": "a calculated one from the Alexandria database"}, "values": {"filled_shells": {"Co 3d": {"electrons_per_atom": 7.7, "centre_eV": -2.96, "lower_mark_eV": -5.0, "upper_mark_eV": -0.9}, "Ni 3d": {"electrons_per_atom": 8.8, "centre_eV": -2.33, "lower_mark_eV": -4.4, "upper_mark_eV": -0.9}}, "states_at_the_fermi_level_per_eV_per_atom": 0.73, "mean_states_per_eV_per_atom_in_ranges_from_the_fermi_level": {"−1.5 to 0 eV": 1.34, "−0.3 to 0 eV": 0.91, "0 to 0.3 eV": 0.7, "0 to 1.5 eV": 1.03}, "shares_at_the_fermi_level_percent": {"Co 3d": 60, "Ni 3d": 28, "the rest": 12}, "states_at_the_fermi_level_per_eV_per_atom_of_its_element": {"Co 3d": 0.71, "Ni 3d": 0.55}}, "ground_state": {"method": "r²SCAN", "program": "our DFT code", "energy_above_hull_meV_per_atom": 16, "magnetic_order": "ferromagnetic"}, "notes_on_the_results": {"notes": ["Within 1.5 eV of the Fermi level the density of states, per eV and atom and averaged over about 0.1 eV, is highest (2.78) at −1.45 eV. Within 1.5 eV of the Fermi level it is lowest (0.35) at the upper end of that range."]}, "run_times": {"this_property": ["Our DFT code, r²SCAN single point with density of states (8 atoms, 10×10×10 k-mesh, 19×19×19 k-mesh for the density of states, spin-polarised): 1.8 min on 16 vCPUs (AMD EPYC)."]}}